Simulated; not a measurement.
{"subject": "Segregation of Sb in place of Si to the (103)[010] symmetric tilt boundary of MoSi2 (C11b)", "series": ["Guests in place of Si at the (103)[010] symmetric tilt boundary of MoSi2 (C11b), in which the guest changes", "Sb in place of Si at the grain boundaries of MoSi2 (C11b), in which the boundary changes"], "method": "Plane-wave PAW r²SCAN, at a cutoff of 450 eV, with no spin–orbit coupling, zero-point energy or entropy. The periodic cell has 180 sites and one guest for every 0.99 nm² of the boundary, 10.1 Å from its images. Its size is fixed, and its second boundary, whose atoms are held, is 12.1 Å away. The learned potential PET-MAD proposed forms at the boundary from 36 starts. r²SCAN relaxed 4 of those forms, mostly the likeliest to be lowest. The perfect crystal, in a cell of 81 sites, was searched likewise. Throughout, the perfect crystal included, the guest replaces one Si atom. It may prefer another sort of site, which isn't compared here. A guest beside a vacancy wasn't tried, and a large one may lie lower there. Relaxations ran to 0.015 eV/Å, looser than the program's default, on 4 k-points with a Gaussian smearing of 0.25 eV. Each energy is a single point on 24 k-points, at a smearing of 0.15 eV, with a search for lower electronic states, extrapolated to no smearing. In those the program solves a few k-points and interpolates to the rest, which isn't its default, and the search's trials take a coarser mesh. The other cells' meshes are about as dense. The other methods are such single points on r²SCAN's lowest structures, scaled to their own volume of MoSi2: PBEsol (300 eV, lengths × 0.9978) and RPBE (300 eV, lengths × 1.0101). Neighbours are an element's atoms up to 1.25 times as far as its nearest. A segregation energy is a form's energy less that of the guest's lowest form in the perfect crystal, so a negative one means that the boundary binds it. The perfect crystal's lowest form was also relaxed in r²SCAN in a cell of 432 sites. That changes its lowest energy by -0.06 eV in r²SCAN, -0.06 eV in PBEsol and -0.06 eV in RPBE, and the segregation energies count from there. Whether the guest would dissolve or precipitate isn't tested.", "known_errors": "In our tests on 6 cases in conducting compounds, twice the area moved the lowest segregation energy by 0.03 eV on average (3% of the mean size, and at most 0.05 eV), and the change in the work of separation by 0.02 eV on average (2% of the mean size, and at most 0.03 eV). Harder searches on other potentials found a form over 0.05 eV lower, in the bulk or at the boundary, in 1 of 20 random cases, and on the faces in 1 of 20. The wider cells were of NiAl, RuAl and TiN, the searches were in those, ZrN and TaN, and neither had a silicide or an antisite. In MoSi2 and WSi2 a defect's energy can converge slowly with the cell's size. So a weak binding's sign may differ at a lower coverage. ", "lab_check": "Too few measurements could be compared to pass or fail our segregation energies in conducting compounds. Against the only one, a loosely measured free energy in NiAl, r²SCAN bound the guest too strongly, by 438% of the measured size.", "clean_boundary": {"method": "r²SCAN", "crystal": "C11b", "disorientation_deg": 78.4, "energy_J_m2": 0.788, "excess_volume_A": -0.0, "work_of_separation_J_m2": 4.03, "roomiest_hole_radius_A": 1.75, "roomiest_hole_radius_in_the_bulk_A": 1.73, "repeat_in_coincidence_cells": 1, "found_by": "A search of 3,470 trials on interatomic potentials, ranked by the learned PET-MAD, varied the grains' slide, the boundary's number of atoms and its repeat, at the crystal's composition. r²SCAN relaxed the lowest candidates, and this is the lowest of those that ended soundly, or the simplest that ties with it."}, "in_the_perfect_crystal": [{"form": "in place of Si", "r²SCAN": {"site_without_the_guest": {"neighbours": "9 Si at a mean 2.88 Å and 5 Mo at a mean 2.60 Å", "Voronoi_volume_A3": 13.4}, "guest_to_neighbours_A": {"Mo": [2.65, 2.67, 2.67, 2.67, 2.67], "Si": [2.69, 2.72, 2.72, 2.72, 2.72, 3.22, 3.22, 3.22, 3.22]}, "guest_Voronoi_volume_A3": 14.5, "largest_move_of_the_host_A": 0.11, "guest_Bader_charge_e": -0.04}}], "at_the_boundary": [{"form": "in place of Si, on the plane", "such_places_per_nm2": 5.04, "r²SCAN": {"site_without_the_guest": {"neighbours": "4 Mo at a mean 2.61 Å and 10 Si at a mean 2.85 Å", "Voronoi_volume_A3": 13.5}, "guest_to_neighbours_A": {"Mo": [2.65, 2.65, 2.68, 2.69], "Si": [2.71, 2.71, 2.74, 2.74, 2.75, 2.75, 3.2, 3.2, 3.22, 3.22]}, "guest_Voronoi_volume_A3": 14.7, "largest_move_of_the_host_A": 0.13, "guest_Bader_charge_e": -0.08, "segregation_energy_eV": -0.05}}, {"form": "in place of Si, 2.0 Å from the plane", "such_places_per_nm2": 10.09, "r²SCAN": {"site_without_the_guest": {"neighbours": "9 Si at a mean 2.87 Å and 5 Mo at a mean 2.61 Å", "Voronoi_volume_A3": 13.3}, "guest_to_neighbours_A": {"Mo": [2.65, 2.66, 2.66, 2.69, 2.69], "Si": [2.71, 2.71, 2.72, 2.72, 2.72, 3.2, 3.21, 3.22, 3.22]}, "guest_Voronoi_volume_A3": 14.5, "largest_move_of_the_host_A": 0.12, "guest_Bader_charge_e": -0.03, "segregation_energy_eV": 0.15}}, {"form": "in place of Si, 2.0 Å from the plane", "such_places_per_nm2": 10.09, "r²SCAN": {"site_without_the_guest": {"neighbours": "8 Si at a mean 2.83 Å and 5 Mo at a mean 2.61 Å", "Voronoi_volume_A3": 13.3}, "guest_to_neighbours_A": {"Mo": [2.64, 2.66, 2.68, 2.68, 2.68], "Si": [2.69, 2.71, 2.72, 2.72, 2.72, 3.21, 3.22, 3.23, 3.25]}, "guest_Voronoi_volume_A3": 14.5, "largest_move_of_the_host_A": 0.13, "guest_Bader_charge_e": -0.03, "segregation_energy_eV": 0.21}}, {"form": "in place of Si, on the plane", "such_places_per_nm2": 5.04, "r²SCAN": {"site_without_the_guest": {"neighbours": "6 Si at a mean 2.82 Å and 6 Mo at a mean 2.60 Å", "Voronoi_volume_A3": 13.4}, "guest_to_neighbours_A": {"Mo": [2.68, 2.68, 2.68, 2.68, 2.68, 2.68], "Si": [2.7, 2.7, 2.71, 2.71, 3.19, 3.19, 3.21, 3.21]}, "guest_Voronoi_volume_A3": 14.5, "largest_move_of_the_host_A": 0.12, "guest_Bader_charge_e": -0.04, "segregation_energy_eV": 0.41}}], "lowest_form": {"segregation_energy_eV": {"r²SCAN": -0.05, "PBEsol": -0.07, "RPBE": -0.09}, "agreement": "In PBEsol and RPBE the boundary binds the guest. In r²SCAN the value is within 0.05 eV of zero. They span 0.04 eV, or 44% of the largest."}, "cohesion": {"method": "The cell is parted at the weakest cut that was found for the clean boundary (others may be as weak) by 13 Å of vacuum, with a dipole correction, and relaxed. The change in the work of separation is the guest's energy on the faces less that in its lowest form at the boundary (Rice and Wang's measure), so a positive one strengthens it and a negative one embrittles it. This is ideal brittle parting, with no plasticity, and it matters only as far as the guest gathers there. r²SCAN relaxed 2 of the potential's forms on the faces.", "lab_check": "Too few measurements could be compared to pass or fail our changes to cohesion in conducting compounds. r²SCAN had the right sign for 0 of 2 guests that mechanical tests find to strengthen NiAl's boundaries, or for 2 of 2 with the guest left where the cut finds it. No other compound was checked.", "with_the_guest_in_its_lowest_form_on_or_just_under_either_face": {"form": "in place of Si, 0.5 Å beyond the outermost plane of a face that ends in Mo and Si", "r²SCAN": {"site_without_the_guest": {"neighbours": "5 Si at a mean 2.89 Å and 4 Mo at a mean 2.61 Å"}, "guest_off_that_site_A": 0.53, "guest_to_neighbours_A": {"Mo": [2.74, 2.75, 3.03, 3.03], "Si": [2.86, 2.86, 2.99, 3.25, 3.26]}, "largest_move_of_the_host_A": 0.1, "guest_Bader_charge_e": -0.09, "change_in_work_function_eV": -0.11, "segregation_energy_eV": -2.45}, "change_in_work_of_separation_eV_per_guest": {"r²SCAN": -2.4, "PBEsol": -2.28, "RPBE": -2.28}, "at_this_coverage": {"r²SCAN": {"J_m2": -0.39, "percent_of_the_clean_work": -9.6}}, "agreement": "The methods agree on the sign. In r²SCAN, PBEsol and RPBE it lowers the work of separation of the boundary. They span 0.12 eV, or 5% of the largest."}, "with_the_guest_left_where_that_cut_finds_it": {"form": "in place of Si, 0.6 Å beyond the outermost plane of a face that ends in Mo and Si", "r²SCAN": {"site_without_the_guest": {"neighbours": "3 Mo at a mean 2.55 Å and 5 Si at a mean 2.73 Å"}, "guest_off_that_site_A": 0.65, "guest_to_neighbours_A": {"Si": [2.74, 2.74, 3.05, 3.05, 3.33, 3.33], "Mo": [2.78, 2.79, 3.02]}, "largest_move_of_the_host_A": 0.11, "guest_Bader_charge_e": -0.14, "change_in_work_function_eV": -0.08, "segregation_energy_eV": -2.31}, "change_in_work_of_separation_eV_per_guest": {"r²SCAN": -2.26, "PBEsol": -2.1, "RPBE": -2.12}, "at_this_coverage": {"r²SCAN": {"J_m2": -0.37, "percent_of_the_clean_work": -9.1}}, "agreement": "The methods agree on the sign. In r²SCAN, PBEsol and RPBE it lowers the work of this parting, which isn't the easiest. They span 0.16 eV, or 7% of the largest."}}, "structure": {"about": "The lowest form at the boundary, relaxed in r²SCAN, in Å, from the guest outwards. The boundary is normal to z.", "cell": [[8.004, 6.192, 0.0], [-8.004, 6.192, 0.0], [0.0, 0.0, 24.246]], "atoms": "Sb 0.00 0.00 0.00; Mo 1.64 2.09 0.00; Mo -1.64 2.09 0.00; Mo -0.05 -1.69 2.08; Mo 0.05 -1.69 -2.08; Si 1.64 0.43 2.11; Si -1.64 0.42 -2.11; Si 1.69 0.42 -2.11; Si -1.69 0.42 2.11; Si 1.66 -2.20 -0.01; Si -1.66 -2.20 0.01; Si 3.20 0.01 0.00; Si -3.20 0.01 0.00; Si 0.03 2.49 -2.03; Si -0.03 2.49 2.03; Si 0.00 4.07 0.00; Mo 3.15 -1.66 2.04; Mo -3.15 -1.66 -2.04; Mo 0.03 0.81 -4.05; Mo -0.03 0.81 4.05; Mo 0.00 -4.15 0.00; Mo 3.24 -1.66 -2.04; Mo -3.25 -1.66 2.04; Si 1.57 -1.25 4.06; Si 3.19 2.49 2.03; Si 1.57 -3.72 2.04; Si -1.57 -1.25 -4.06; Si -1.57 -3.72 -2.04; Si -3.19 2.49 -2.03; Si 1.63 -1.25 -4.06; Si -1.63 -1.25 4.06; Si 1.62 -3.73 -2.04; Si -1.62 -3.73 2.04; Si 3.24 2.49 -2.03; Si -3.24 2.49 2.03; Mo -1.56 4.53 -2.03; Mo 1.56 4.53 2.03; Si 4.78 0.39 2.03; Si -4.78 0.39 -2.03; Mo 4.80 2.04 0.00; Mo -4.80 2.04 0.00; Si -1.58 2.87 -4.07; Mo 3.18 0.81 4.06; Si 1.57 2.87 4.07; Mo -3.18 0.81 -4.06; Mo 1.65 4.53 -2.03; Mo -1.65 4.53 2.03; Si 4.79 -2.11 0.00; Si -4.79 -2.11 0.00; Si 1.63 2.87 -4.07; Si -1.63 2.87 4.07; Si 4.83 0.39 -2.03; Si -4.83 0.39 2.03; Mo 3.24 0.81 -4.06; Mo -3.24 0.81 4.06; Si -0.03 -3.33 4.08; Si 0.03 -3.33 -4.08; Si 3.17 -3.33 4.07; Si -3.17 -3.33 -4.07; Si -0.03 -5.80 2.03; Si 0.02 -5.80 -2.03; Si 0.03 -0.84 -6.09; Si -0.03 -0.84 6.09; Si 3.23 -3.33 -4.07; Si -3.23 -3.33 4.07; Si 4.78 -1.24 4.05; Si -4.78 -1.24 -4.05; Si 1.57 1.24 6.06; Si -1.57 1.24 -6.06; Si -0.03 4.95 4.04; Si 0.03 4.95 -4.04; Si 1.63 1.24 -6.06; Si -1.63 1.24 6.06; Si 6.40 0.02 0.00; Si -6.40 0.02 0.00; Si 4.83 -1.24 -4.05; Si -4.83 -1.24 4.05; Mo 0.03 3.29 -6.07; Mo -0.03 3.29 6.07; Mo 1.57 -2.90 6.08; Mo -1.58 -2.90 -6.08; Si 3.17 -0.84 6.09; Si -3.18 -0.85 -6.09; Mo 1.63 -2.90 -6.08; Mo -1.63 -2.90 6.08; Si 3.23 -0.84 -6.09; Si -3.23 -0.84 6.09; Mo 6.37 0.81 4.05; Mo -6.37 0.81 -4.05; Mo 3.17 3.29 6.07; Mo -3.18 3.29 -6.07; Mo 3.23 3.29 -6.07; Mo -3.23 3.29 6.07; Mo 6.43 0.81 -4.05; Mo -6.43 0.81 4.05; Si 4.78 1.24 6.07; Si -4.78 1.24 -6.07; Si -0.03 -4.96 6.06; Si 0.03 -4.96 -6.06; Si 4.84 1.24 -6.07; Si -4.84 1.24 6.07; Mo 1.57 -0.42 8.09; Mo -1.58 -0.42 -8.09; Mo 1.63 -0.42 -8.09; Si 0.03 1.63 -8.10; Mo -1.63 -0.42 8.09; Si -0.03 1.63 8.10; Si -0.03 -2.47 8.08; Si 0.03 -2.47 -8.08; Si 3.17 1.63 8.10; Si 6.37 -0.85 6.09; Si -3.18 1.63 -8.10; Si -6.38 -0.85 -6.09; Si 3.23 1.63 -8.10; Si -3.23 1.63 8.10; Si 6.43 -0.85 -6.09; Si -6.43 -0.85 6.09; Si 3.17 -2.47 8.08; Si -3.18 -2.47 -8.08; Si 1.57 3.72 8.08; Si -1.57 3.72 -8.08; Si 1.63 3.72 -8.08; Si -1.63 3.72 8.08; Si 3.23 -2.47 -8.08; Si -3.23 -2.47 8.08; Mo 4.78 -0.42 8.09; Mo -4.78 -0.42 -8.09; Si 1.57 -4.56 8.10; Si -1.57 -4.56 -8.10; Mo 4.83 -0.42 -8.09; Mo -4.83 -0.42 8.09; Si 1.62 -4.56 -8.10; Si -1.63 -4.56 8.10; Mo 0.03 5.77 -8.09; Mo -0.03 5.78 8.09; Si -0.03 0.00 10.11; Si 0.02 0.00 -10.11; Mo 1.55 2.06 10.11; Mo -1.56 2.06 -10.11; Si 1.58 -2.08 10.11; Si -1.58 -2.08 -10.11; Mo 1.64 2.06 -10.11; Mo -1.65 2.06 10.11; Si 1.62 -2.08 -10.11; Si -1.63 -2.08 10.11; Si 3.18 0.00 10.11; Si -3.18 0.00 -10.11; Si 3.23 0.00 -10.11; Si -3.23 0.00 10.11; Si 0.02 4.11 -10.11; Si -0.02 4.11 10.11; Mo -0.05 -4.13 10.11; Mo 0.04 -4.14 -10.11; Mo 4.76 2.06 10.11; Mo -4.76 2.06 -10.11; Si 4.78 -2.08 10.11; Si -4.78 -2.08 -10.11; Si 4.82 -2.08 -10.11; Si -4.83 -2.08 10.11; Mo 4.85 2.06 -10.11; Mo -4.85 2.06 10.11; Si 6.38 0.00 10.11; Si -6.38 0.00 -10.11; Si 6.43 0.00 -10.11; Si -6.43 0.00 10.11; Si 1.60 0.37 12.12; Si -1.60 0.37 12.12; Mo 0.00 -1.65 12.12; Si 0.00 2.53 12.12; Mo 3.20 -1.65 12.12; Mo -3.20 -1.65 12.12; Si 1.60 -3.66 12.12; Si -1.60 -3.66 12.12; Si 3.20 2.53 12.12; Si -3.20 2.53 12.12; Mo 1.60 4.54 12.12; Mo -1.60 4.54 12.12; Si 4.80 0.37 12.12; Si -4.80 0.37 12.12; Si 0.00 -5.83 12.12"}, "run_times": ["relaxations with the learned potential PET-MAD, which propose the guest's sites, 3 runs (81 to 180 atoms): 55 to 169 s each on 16 vCPUs (AMD EPYC, Intel Xeon).", "r²SCAN relaxation, 13 runs (81 to 180 atoms): 65 to 688 s each on 8 vCPUs (AMD EPYC, Intel Xeon).", "r²SCAN single point, with a search for lower electronic states, in the DFT code, 4 runs (81 atoms): 207 to 302 s each on 8 vCPUs (AMD EPYC).", "PBEsol stresses of the perfect crystal, for its lattice, in the DFT code (3 atoms): 20 s on 16 vCPUs (AMD EPYC).", "PBEsol single point, with a search for lower electronic states, in the DFT code, 4 runs (81 atoms): 78 to 132 s each on 8 vCPUs (AMD EPYC).", "RPBE stresses of the perfect crystal, for its lattice, in the DFT code (3 atoms): 19 s on 16 vCPUs (AMD EPYC).", "RPBE single point, with a search for lower electronic states, in the DFT code, 4 runs (81 atoms): 90 to 111 s each on 8 vCPUs (AMD EPYC).", "r²SCAN single point, with a search for lower electronic states, in the DFT code, 2 runs (180 atoms): 28 to 52 s each on one H200.", "r²SCAN single point, with a search for lower electronic states, in the DFT code, 6 runs (180 atoms): 571 to 2,565 s each on 16 vCPUs (AMD EPYC, Intel Xeon).", "PBEsol single point, with a search for lower electronic states, in the DFT code, 5 runs (180 to 432 atoms): 20 to 35 s each on one H100.", "PBEsol single point, with a search for lower electronic states, in the DFT code, 2 runs (180 atoms): 15 to 28 s each on one H200.", "RPBE single point, with a search for lower electronic states, in the DFT code, 5 runs (180 to 432 atoms): 22 to 32 s each on one H100.", "RPBE single point, with a search for lower electronic states, in the DFT code, 2 runs (180 atoms): 19 to 22 s each on one H200.", "rev-vdW-DF2 stresses of the perfect crystal, for its lattice, in the DFT code (3 atoms): 36 s on 16 vCPUs (Intel Xeon).", "rev-vdW-DF2 single point, with a search for lower electronic states, in the DFT code, 2 runs (81 atoms): 112 to 117 s each on 8 vCPUs (AMD EPYC).", "r²SCAN relaxation (432 atoms): 17 s on one H100.", "r²SCAN single point, with a search for lower electronic states, in the DFT code, 2 runs (432 atoms): 45 to 69 s each on one H100.", "rev-vdW-DF2 single point, with a search for lower electronic states, in the DFT code, 2 runs (432 atoms): 22 to 34 s each on one H100."]}